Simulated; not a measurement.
{"title": "The resistivity that dilute N adds to Re2Al", "method": "Plane-wave PAW DFT in our DFT code, at 570 eV with a Fermi–Dirac smearing of 0.1 eV. In a small cell of 75 sites, r²SCAN relaxed each defect from one or more shaken starts with no symmetry, and the lowest end was searched for lower electronic and magnetic states in each functional but LAK, which is run without spin, and only where r²SCAN finds no moment. A moment that gains under 0.01 eV is dropped. That form, and up to two within 0.2 eV of it, were then relaxed with their symmetry held in a large cell of 216 sites at the crystal's own lattice, which chose between them. The resistivity is that of a lone defect in the infinite metal, to all orders in the large cell's self-consistent potential (on 3×3×3 k-points), and is averaged over its equivalent sites and orientations. One at.% is one defect for each 100 of the crystal's atoms. PBEsol, RPBE and LAK take the same structure, scaled to their own volume of the crystal. It's the cold, dilute limit, with no phonons, clusters or Kondo effect, and with no spin–orbit coupling unless that is named.", "our tests": "In our r²SCAN tests on about ten symmetric defects in six good metals, a denser mesh or a smearing of 0.04 eV changed the resistivity by at most 2%, and a cell of half the size by at most 4% (or 5% for one very weak scatterer). On 28 impurities' places, about twice as many fresh starts of the same kinds found nothing lower by more than about 0.01 eV, but other kinds of start often did. The functionals' spread is no bound on the error. Every guest between the sites also had a separate search, which began with it in a host atom's place. That found a lower form for about one in twelve, all in compounds, and their records give that form or tell of it. About half of all the guests between the sites also had a wider search in VASP, which led to a form lower than ours for about 4% of them, so some of the rest probably have one too. Where H, B, C, N, O, F, P, S, Cl or Ar stands for a host atom, it was also searched from farther off that site. That found a lower form or pair at about one site in five, as their records say. Other guests had that search only in a few roomy hosts. About 600 of the searched sites also had a wider search in VASP, which led to a still lower form or pair at about 4% of them, so some of the rest probably have one too.", "lab check": "This method passed its lab check on elemental metals. The main method differed from the measured residual resistivities of 67 solutes and vacancies, in 12 elemental metals, by 30% on average, where our limit for passing is 35%. The 6 vacancies were off by a factor of 1.6 on average (5 too high), and the 12 solutes in cobalt by a factor of 1.6 on average (11 too low). The worst was a magnetic solute, too low by a factor of 4.9 in r²SCAN, but within a quarter in three other functionals. The main method differed from 6 less certain values, among them Ru's only two, by a factor of 2.3 on average. We found no measurement for Rh, Ir or a compound.", "host": {"formula": "Re2Al", "structure": "C11b", "space group": "I4/mmm (139)", "a, b and c in r²SCAN, Å": [2.985, 2.985, 9.565]}, "defects": [{"defect": "N between the sites", "the added resistivity in the dilute limit, in µΩ·cm per at.%, as a mean over directions": {"r²SCAN": 15.6, "PBEsol": 15.2, "RPBE": 15.7, "LAK": 16.9}, "the methods' range, as % of their mean": 11, "that resistivity along each axis, in r²SCAN": {"a": 13.8, "c": 19.2}, "that resistivity from the small cell, in r²SCAN": {"relaxed": 15.1, "relaxed, with spin–orbit coupling": 16.6}, "the relaxed defect, in r²SCAN": {"nearest atoms' distances from it, Å (and those of their sites in the perfect crystal)": ["2 Al at 1.82 (1.49)", "4 Re at 2.18 (2.20)"], "largest move of a host atom, Å": 0.32, "swelling of the crystal at a fixed number of sites, Å³, from the stress": 4.7, "Bader charge, e": -1.98, "host atoms' median Bader charges, e": {"Al": 2.13, "Re": -1.06}}, "search": {"starts": 8, "of which ended in this form": 2, "next lowest ends, in r²SCAN": [{"eV higher, in the small cell": 0.67, "nearest atoms": {"Al": 1, "Re": 5}, "shortest distance, Å": 1.8}, {"eV higher, in the small cell": 0.78, "nearest atoms": {"Re": 2, "Al": 4}, "shortest distance, Å": 1.87}, {"eV higher, in the small cell": 1.77, "nearest atoms": {"Re": 4, "Al": 2}, "shortest distance, Å": 1.84}]}}, {"defect": "N bound to a vacancy on the Al site", "the added resistivity in the dilute limit, in µΩ·cm per at.%, as a mean over directions": {"r²SCAN": 22.8, "PBEsol": 21.7, "RPBE": 22.5, "LAK": 25.5}, "the methods' range, as % of their mean": 16, "that resistivity along each axis, in r²SCAN": {"a": 21.0, "c": 26.5}, "that resistivity from the small cell, in r²SCAN": {"relaxed": 22.0, "with the host's atoms left on their sites": 18.9, "relaxed, with spin–orbit coupling": 24.0}, "the relaxed defect, in r²SCAN": {"nearest atoms' distances from it, Å (and those of their sites in the perfect crystal)": ["1 Al at 1.87 (1.58)", "4 Re at 2.11 (2.20)"], "largest move of a host atom, Å": 0.29, "distance from the site's middle, Å": 1.41, "swelling of the crystal at a fixed number of sites, Å³, from the stress": -1.5, "Bader charge, e": -1.65, "host atoms' median Bader charges, e": {"Al": 2.12, "Re": -1.06}}, "search": {"starts": 6, "of which ended in this form": 3, "next lowest ends, in r²SCAN": [{"eV higher, in the large cell": 0.12, "nearest atoms": {"Re": 5}, "shortest distance, Å": 1.99}, {"eV higher, in the small cell": 2.2, "nearest atoms": {"Re": 5, "Al": 1}, "shortest distance, Å": 1.96}, {"eV higher, in the small cell": 2.62, "nearest atoms": {"Re": 6}, "shortest distance, Å": 2.02}]}}, {"defect": "N bound to a vacancy on the Re site", "the added resistivity in the dilute limit, in µΩ·cm per at.%, as a mean over directions": {"r²SCAN": 34.7, "PBEsol": 34.7, "RPBE": 35.4, "LAK": 35.0}, "the methods' range, as % of their mean": 2, "that resistivity along each axis, in r²SCAN": {"a": 28.6, "c": 46.8}, "that resistivity from the small cell, in r²SCAN": {"relaxed": 35.8, "with the host's atoms left on their sites": 39.9, "relaxed, with spin–orbit coupling": 38.0}, "the relaxed defect, in r²SCAN": {"nearest atoms' distances from it, Å (and those of their sites in the perfect crystal)": ["1 Al at 1.92 (1.76)", "4 Re at 2.08 (2.12)"], "largest move of a host atom, Å": 0.16, "distance from the site's middle, Å": 1.4, "swelling of the crystal at a fixed number of sites, Å³, from the stress": 0.1, "Bader charge, e": -1.65, "host atoms' median Bader charges, e": {"Al": 2.13, "Re": -1.06}}, "search": {"starts": 8, "of which ended in this form": 2, "next lowest ends, in r²SCAN": [{"eV higher, in the small cell": 0.54, "nearest atoms": {"Re": 3, "Al": 2}, "shortest distance, Å": 2.04}, {"eV higher, in the small cell": 1.35, "nearest atoms": {"Al": 3, "Re": 3}, "shortest distance, Å": 1.96}, {"eV higher, in the small cell": 1.51, "nearest atoms": {"Al": 4, "Re": 1}, "shortest distance, Å": 1.98}]}}], "where it sits": {"about": "Each place's energy over the lowest one's, in eV, with any host atom that it replaces returned to the crystal. Vibrations are left out, and this doesn't say how much dissolves. The energies depend on the host's chemical potentials, and are given at the two outer bounds, where one of its own point defects costs nothing. A compound that forms a second phase first can stop an eV or more short of either. A functional is left out if those defects lack it, or if in it they would form by themselves. A place that is lowest at both bounds is lowest at any composition, and otherwise these don't settle it.", "at the bound that is rich in Re": {"between the sites": {"r²SCAN": 0.0, "PBEsol": 0.0, "RPBE": 0.0}, "bound to a vacancy on the Al site": {"r²SCAN": 0.95, "PBEsol": 0.95, "RPBE": 0.78}, "bound to a vacancy on the Re site": {"r²SCAN": 1.89, "PBEsol": 1.89, "RPBE": 1.64}}, "at the bound that is rich in Al": {"between the sites": {"r²SCAN": 0.0, "PBEsol": 0.0, "RPBE": 0.0}, "bound to a vacancy on the Al site": {"r²SCAN": 2.78, "PBEsol": 2.8, "RPBE": 2.52}, "bound to a vacancy on the Re site": {"r²SCAN": 0.98, "PBEsol": 0.96, "RPBE": 0.77}}, "halfway between those": {"between the sites": {"r²SCAN": 0.0, "PBEsol": 0.0, "RPBE": 0.0}, "bound to a vacancy on the Al site": {"r²SCAN": 1.87, "PBEsol": 1.88, "RPBE": 1.65}, "bound to a vacancy on the Re site": {"r²SCAN": 1.43, "PBEsol": 1.43, "RPBE": 1.21}}}, "series": ["The resistivity of N between the sites in conductors for wiring", "The resistivity of foreign atoms between the sites of Re2Al", "The resistivity of N in place of an atom in conductors for wiring", "The resistivity of foreign atoms on the Al site of Re2Al", "The resistivity of foreign atoms on the Re site of Re2Al"], "structures, in r²SCAN": {"crystal": {"primitive vectors, Å": [[-2.9847, 0.0, 0.0], [0.0, 2.9847, 0.0], [1.4924, -1.4924, -4.7823]], "atoms, Å": ["Al 0 0 0", "Re -1.4924 1.4924 -1.6189", "Re 0 0 -3.1634"], "supercell, in primitive vectors": [[4, 4, 2], [4, -2, 2], [2, 2, -2]]}, "N between the sites": {"place in the crystal, Å": [0.0, 1.492, 0.0], "nearest atoms, from there": ["N 0 0 0", "Al 0 -1.817 0", "Al 0 1.817 0", "Re -1.5 0 -1.577", "Re -1.5 0 1.577", "Re 1.5 0 -1.577", "Re 1.5 0 1.577", "Al -3.012 -1.548 0", "Al -3.012 1.548 0", "Al 3.012 -1.548 0", "Al 3.012 1.548 0", "Re 0 -1.495 -3.163", "Re 0 -1.495 3.163", "Re 0 1.495 -3.163", "Re 0 1.495 3.163", "Re 1.5 3.017 1.633", "Re 1.5 -3.017 1.633", "Re -1.5 3.017 1.633", "Re -1.5 3.017 -1.633", "Re -1.5 -3.017 1.633", "Re -1.5 -3.017 -1.633", "Re 1.5 3.017 -1.633", "Re 1.5 -3.017 -1.633", "Al 0 4.533 0", "Al 0 -4.533 0"]}, "N bound to a vacancy on the Al site": {"place in the crystal, Å": [0.0, 0.0, 0.0], "nearest atoms, from there": ["N 0 1.406 0", "Re -1.456 1.455 -1.531", "Re -1.456 1.455 1.531", "Re 1.456 1.455 -1.531", "Re 1.456 1.455 1.531", "Re 1.479 -1.501 1.601", "Re -1.479 -1.501 1.601", "Re -1.479 -1.501 -1.601", "Re 1.479 -1.501 -1.601", "Al 0 -2.986 0", "Al -3.008 -0.063 0", "Al 3.008 -0.063 0", "Re 0 -0.012 -3.128", "Re 0 -0.012 3.128", "Al 0 3.271 0", "Al -2.986 -3 0", "Al 2.986 -3 0", "Al -3.007 3.032 0", "Al 3.007 3.032 0", "Re -2.965 0.008 -3.122", "Re -2.965 0.008 3.122", "Re 2.965 0.008 -3.122", "Re 2.965 0.008 3.122", "Re 0 2.971 -3.139", "Re 0 2.971 3.139", "Re 0 -2.991 3.149", "Re 0 -2.991 -3.149"]}, "N bound to a vacancy on the Re site": {"place in the crystal, Å": [-1.492, 1.492, -1.619], "nearest atoms, from there": ["N 0 0 -1.405", "Re 1.472 -1.472 -1.44", "Re -1.472 -1.472 -1.44", "Re -1.472 1.472 -1.44", "Re 1.472 1.472 -1.44", "Al 1.429 -1.429 1.576", "Al -1.429 -1.429 1.576", "Al -1.429 1.429 1.576", "Al 1.429 1.429 1.576", "Re -3.047 0 0.003", "Re 0 3.047 0.003", "Re 0 -3.047 0.003", "Re 3.047 0 0.003", "Al 0 0 -3.324", "Re 0 0 3.339", "Re -2.985 2.985 0.035", "Re 2.985 2.985 0.035", "Re -2.985 -2.985 0.035", "Re 2.985 -2.985 0.035", "Al -2.996 0 -3.167", "Al 0 -2.996 -3.167", "Al 2.996 0 -3.167", "Al 0 2.996 -3.167", "Re 0 2.973 3.22", "Re 0 -2.973 3.22", "Re -2.973 0 3.22", "Re 2.973 0 3.22"]}}, "run_times": ["r²SCAN relaxation of the perfect crystal in our DFT code (3 atoms): 24 s on 8 vCPUs (AMD EPYC).", "r²SCAN relaxations from several starts, without symmetry, in our DFT code, 3 runs (75 to 76 atoms): 1,229 to 3,960 s each on 16 vCPUs (AMD EPYC, AMD EPYC 9R45, Intel Xeon).", "r²SCAN search for lower electronic states in our DFT code, 3 runs (75 to 76 atoms): 586 to 2,046 s each on 16 vCPUs (AMD EPYC 9755, Intel Xeon 6975P-C, Intel Xeon Platinum 8488C).", "PBEsol stresses of the perfect crystal, for its volume, in our DFT code (3 atoms): 29 s on 8 vCPUs (AMD EPYC).", "PBEsol search for lower electronic states in our DFT code, 3 runs (75 to 76 atoms): 254 to 547 s each on 16 vCPUs (Intel Xeon, Intel Xeon 6975P-C).", "RPBE stresses of the perfect crystal, for its volume, in our DFT code (3 atoms): 27 s on 8 vCPUs (AMD EPYC).", "RPBE search for lower electronic states in our DFT code, 3 runs (75 to 76 atoms): 199 to 471 s each on 16 vCPUs (AMD EPYC, AMD EPYC 9755, Intel Xeon 6975P-C).", "r²SCAN relaxation in our DFT code, 4 runs (216 to 217 atoms): 401 to 868 s each on 16 vCPUs (AMD EPYC 9755, Intel Xeon, Intel Xeon 6975P-C).", "r²SCAN residual resistivity in our DFT code, 8 runs (75 to 217 atoms): 100 to 665 s each on 16 vCPUs (AMD EPYC, AMD EPYC 9755, Intel Xeon, Intel Xeon 6975P-C).", "PBEsol residual resistivity in our DFT code, 3 runs (216 to 217 atoms): 253 to 327 s each on 16 vCPUs (AMD EPYC, AMD EPYC 9R45).", "RPBE residual resistivity in our DFT code, 2 runs (216 to 217 atoms): 511 to 733 s each on 16 vCPUs (Intel Xeon, Intel Xeon 6975P-C).", "LAK stresses of the perfect crystal, for its volume, in our DFT code (3 atoms): 47 s on 8 vCPUs (Intel Xeon).", "LAK residual resistivity in our DFT code, 3 runs (216 to 217 atoms): 344 to 762 s each on 16 vCPUs (AMD EPYC, Intel Xeon, Intel Xeon 6975P-C).", "r²SCAN+SOC residual resistivity in our DFT code, 2 runs (75 to 76 atoms): 712 to 979 s each on 16 vCPUs (Intel Xeon, Intel Xeon 6975P-C).", "r²SCAN single point on the perfect supercell in our DFT code, 2 runs (75 to 216 atoms): 26 to 47 s each on 16 vCPUs (AMD EPYC).", "PBEsol single point on the perfect supercell in our DFT code (216 atoms): 90 s on 16 vCPUs (Intel Xeon 6975P-C).", "RPBE single point on the perfect supercell in our DFT code (216 atoms): 71 s on 16 vCPUs (Intel Xeon).", "r²SCAN stresses of the perfect crystal, for its volume, in our DFT code (3 atoms): 16 s on 8 vCPUs (AMD EPYC).", "RPBE residual resistivity in our DFT code, in which at least one calculation stopped for want of memory: 353 s on 16 vCPUs (AMD EPYC 9R45).", "RPBE residual resistivity in our DFT code (216 atoms): 25 s on one H100.", "r²SCAN+SOC residual resistivity in our DFT code, in which at least one calculation stopped for want of memory: 886 s on 16 vCPUs (Intel Xeon 6975P-C).", "r²SCAN+SOC residual resistivity in our DFT code (75 atoms): 37 s on one H100."]}